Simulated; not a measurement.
{"title": "I* + H* → HI(g), at two top atoms that face each other across a trough (Ge–I and Sn–H) on otherwise H-covered Ge(110)", "sort": "recombinative desorption", "process": "epitaxy on Ge from the vapour, or its doping, pretreatment or contamination", "equation": "I* + H* → HI(g)", "surface": "H-covered Ge(110): unreconstructed. Each dangling bond bears H, except at the reacting site. The site is two top atoms that face each other across a trough (Ge and Sn), of which the first bears I and the second H. In the equation, * marks a group on the surface.", "series": [{"series": "recombinative desorption, as the reaction changes (crystal: Ge; face: (110); cover of the other sites: H; site: two top atoms that face each other across a trough; site's atoms: Ge and Sn)", "what_changes": "the reaction", "here": "I* + H* → HI(g), at two top atoms that face each other across a trough (Ge–I and Sn–H)"}, {"series": "recombinative desorption, as the site's atoms change (reaction: I* + H* → HI(g); crystal: Ge; face: (110); cover of the other sites: H; site: two top atoms that face each other across a trough)", "what_changes": "the site's atoms", "here": "at two top atoms that face each other across a trough (Ge–I and Sn–H)"}, {"series": "recombinative desorption, as the site changes (reaction: I* + H* → HI(g); crystal: Ge; face: (110); cover of the other sites: H; site's atoms: Ge and Sn)", "what_changes": "the site", "here": "at two top atoms that face each other across a trough (Ge–I and Sn–H)"}], "method": {"slab": "The slab has 5 atomic layers, and was built at the bulk's r²SCAN+rVV10 lattice constants. Its lowest layer is held, as is the underside's ending of H. The top's reconstruction and cover were chosen, and weren't tested against others. For this record DFT relaxed all but the 24 held atoms of the slab's 84 (SnGe₅₉H₂₃I), in a periodic cell of 12.00 by 11.31 Å at 90° (1.36 nm²) that is 25 Å high.", "dft": "Plane-wave PAW DFT in our DFT code, with a cutoff of 510 eV (around which the plane waves fade out), a 2×2 mesh of k-points shifted from Γ by 0.5 and 0.5 of a step, Gaussian smearing of 0.02 eV and a dipole correction. Each gas is one molecule in a box, at the same cutoff. Structures were converged on r²SCAN+rVV10's own forces, to 0.03 eV/Å unless a doubt says otherwise, by our optimiser, in which a learned potential only chooses the next point. Each energy is then a single point with a search for lower electronic states, magnetic ones included. The values in HSE06-D3(BJ), rev-vdW-DF2 and RPBE are such single points on r²SCAN+rVV10's structures, and not those methods' own minima or saddles. RPBE has no dispersion term, so can put a state that dispersion binds, as it does a large adsorbed molecule, far too high.", "search": "Paths were searched with the potential PET-MAD (PET-MAD-S 1.6, learned from r²SCAN without spin), with D3(BJ) added. From 1 choice of reacting atoms it relaxed 95 poses with the bonds half made, tried to climb from 1 of them to saddles, and drove the bonds from 10 other starts, and found 11 paths, repeats included. One of the lowest paths was then tried in DFT. A lower path, or another reaction altogether, may exist.", "clusters": "A value “on a cluster” is the slab's in HSE06-D3(BJ), plus the named method's less HSE06-D3(BJ)'s on H17Ge7ISn, which is cut from each structure around the reacting atoms, with H on its 12 cut bonds. A gas is its own cluster. Those runs are our DFT code's, all-electron and scalar-relativistic, with the functionals in x2c-TZVPPall with added diffuse functions, and with no counterpoise correction. Whatever the cluster leaves out, such as most of a molecule's binding by dispersion, stays the hybrid's. As a test of the cut, the change from r²SCAN+rVV10 to HSE06-D3(BJ) in the reaction energy differs by 0.02 eV between cluster and slab, or 1% of that value.", "zero_point_terms": "They are harmonic, from the vibrations of 14 atoms at and around the reacting bonds, with all the others held. Each is for r²SCAN+rVV10's own states, and needn't suit a method whose value is between others."}, "known_errors": ["This sort of step missed our check against measurements. Against 6 measured barriers to the desorption of H₂ from Si, Ge and diamond, and of HCl and HBr from Ge, with zero-point terms added and the lowest of our mechanisms for each, r²SCAN+rVV10 was off by 0.33 eV on average (15% of their mean size), and too high in 4. On the same structures the error was 0.34 eV (15%) in HSE06-D3(BJ), 0.43 eV (19%) in rev-vdW-DF2, 0.49 eV (21%) in RPBE. Of 8 differences over 0.3 eV between those cases, r²SCAN+rVV10 had the right sign in 8, and was off by 0.63 eV (39%) on average. Most of the references rest on desorption peaks with an assumed prefactor, and are uncertain by about 15%. The largest misses, on diamond, are each for one mechanism. ", "In 94 random steps of this kind, a second search with two to four times the tries found a path more than 0.1 eV lower, or one with no barrier, in 6, where barriers averaged 1.0 eV. Six slower ones hadn't ended, and neither search can find a mechanism that wasn't among its routes.", "On our structures, mostly of non-metals, VASP's single points repeated 133 of r²SCAN+rVV10's barriers to 0.008 eV on average (1% of their mean size), and 159 reaction energies to 0.012 eV (1%). A finer k-mesh moved such values by under 0.01 eV on average (under 1%), and by 0.17 eV at most.", "Energies are electronic ones, extrapolated to no smearing, with no zero-point, thermal or entropy terms and no spin–orbit coupling. They hold for this slab and coverage, and the slab's size wasn't varied for this case."], "reacting_bonds": {"site_and_mechanism": "the two groups join and leave", "bonds_to_form": ["I83–H84"], "bonds_to_break": ["Sn10–H84"], "bonds_free_to_break_or_stay": ["Ge8–I83"]}, "outcome": "No saddle was found. The atoms were dragged into the product's bonding, and fell out of it when they were let go. So as far as it was followed, the step needs only the rise to the products apart. The rest of the way to the gas wasn't calculated.", "values": [{"quantity": "rise with no saddle", "definition": "The energy of the products apart less that of the surface before the step. r²SCAN+rVV10 found no saddle on the way. The other methods didn't test for one.", "eV": {"r²SCAN+rVV10": 2.32, "HSE06-D3(BJ)": 2.52, "rev-vdW-DF2": 1.84, "RPBE": 1.38, "ωB97M-V on a cluster": 2.83}, "agreement": "The slab's 3 methods with dispersion span 0.68 eV, or 29% of r²SCAN+rVV10's value.", "zero_point_term_to_add_eV": {"r²SCAN+rVV10": -0.07}}, {"quantity": "reaction energy", "definition": "The energy of the products apart less that of the surface before the step. It's negative where the step releases energy. The surface after is the lowest of 3 relaxed forms.", "eV": {"r²SCAN+rVV10": 2.32, "HSE06-D3(BJ)": 2.52, "rev-vdW-DF2": 1.84, "RPBE": 1.38, "ωB97M-V on a cluster": 2.83}, "agreement": "The slab's 3 methods with dispersion agree on the sign, and span 0.68 eV, or 29% of r²SCAN+rVV10's value. RPBE, without dispersion, has the same sign as r²SCAN+rVV10.", "zero_point_term_to_add_eV": {"r²SCAN+rVV10": -0.07}}], "states": {"about": "All of these are r²SCAN+rVV10's, unless a key names another method. An atom's number is its place in the cell, and a bonded neighbour is any atom within about 1.3 times the sum of the covalent radii, which at a saddle can be a mere contact. Energies count from the surface before the step, with any arriving gas far away. Stiff vibrations are the harmonic ones above 1300 cm⁻¹, of the atoms around the reacting bonds alone. Bader's charges are left out where their basins were doubtful, and on a slab with covalent bonds between like atoms, where their signs can mislead. Löwdin's are on another scale, and are too positive by the electrons that their orbitals miss, as their mean shows. A slab's gap and edges are those of the whole thin slab at its k-points, surface states and underside included, so they aren't the material's own. Those points omit Γ, so they can overstate even the slab's gap, and serve only to compare states. Where a molecule has no bound empty level, its LUMO is a state of its box. The dipole is the whole cell's, and is positive where its positive end is on top.", "in_order": [{"state": "the surface before the step", "is": "a minimum", "energy_eV": 0.0, "lengths_Å": {"I83–H84": 3.2, "Sn10–H84": 1.71, "Ge8–I83": 2.57}, "stiff_vibrations_per_cm": [1886, 2043, 2045, 2051, 2057], "bonded_neighbours_Å": {"Ge8": "Ge5 2.43, Ge4 2.43, Ge20 2.45, I83 2.57", "Sn10": "H84 1.71, Ge1 2.58, Ge2 2.59, Ge22 2.62", "I83": "Ge8 2.57", "H84": "Sn10 1.71"}, "loewdin_charges_e": {"Ge8": 0.14, "Sn10": 0.35, "I83": -0.14, "H84": -0.07, "mean of all atoms": 0.03}, "gap_eV": {"r²SCAN+rVV10": 2.05, "HSE06-D3(BJ)": 2.42}, "band_edges_from_the_vacuum_eV": {"r²SCAN+rVV10": {"highest_filled": -5.17, "lowest_empty": -3.12}, "HSE06-D3(BJ)": {"highest_filled": -5.34, "lowest_empty": -2.93}}, "dipole_e_Å": -0.16}, {"state": "the path's start", "is": "a minimum", "energy_eV": 0.0, "lengths_Å": {"I83–H84": 3.2, "Sn10–H84": 1.71, "Ge8–I83": 2.57}}, {"state": "the path's end", "is": "no minimum, but the point to which the atoms were dragged", "energy_eV": 1.03, "lengths_Å": {"I83–H84": 1.97, "Sn10–H84": 2.2, "Ge8–I83": 2.68}}, {"state": "the surface after the step", "is": "a minimum", "stiff_vibrations_per_cm": [2003, 2006, 2055, 2059], "bonded_neighbours_Å": {"Ge8": "Ge20 2.40, Ge4 2.41, Ge5 2.41", "Sn10": "Ge2 2.66, Ge1 2.67, Ge22 2.69"}, "loewdin_charges_e": {"Ge8": 0.17, "Sn10": 0.07, "mean of all atoms": 0.03}, "gap_eV": {"r²SCAN+rVV10": 0.58, "HSE06-D3(BJ)": 0.85}, "band_edges_from_the_vacuum_eV": {"r²SCAN+rVV10": {"highest_filled": -4.98, "lowest_empty": -4.4}, "HSE06-D3(BJ)": {"highest_filled": -5.11, "lowest_empty": -4.25}}, "dipole_e_Å": -0.1}, {"state": "the leaving gas", "is": "a molecule of HI", "lengths_Å": {"I83–H84": 1.61}, "stiff_vibrations_per_cm": [2319], "bonded_neighbours_Å": {"I83": "H84 1.61", "H84": "I83 1.61"}, "loewdin_charges_e": {"I83": -0.04, "H84": 0.11, "mean of all atoms": 0.04}, "homo_lumo_gap_eV": {"r²SCAN+rVV10": 5.62, "HSE06-D3(BJ)": 6.2}}]}, "structures": {"about": "Positions in Å of the reacting groups and the atoms that hold them, with the vacuum along +z. The slab is periodic in its plane, so two bonded atoms may be printed a cell apart. The minima and saddles are r²SCAN+rVV10's.", "the path's start": "Ge1 -0.13 11.43 15.23; Ge2 4.11 11.39 15.27; Ge4 1.97 4.22 15.19; Ge5 6.04 4.21 15.17; Ge8 4.01 5.55 15.15; Sn10 1.97 9.95 15.43; Ge20 4.01 7.08 13.24; Ge22 1.99 8.47 13.26; I83 4.08 6.78 17.41; H84 1.84 8.98 16.84", "the surface after the step": "Ge1 0.05 11.28 15.30; Ge2 3.97 11.29 15.28; Ge4 1.96 4.24 15.19; Ge5 6.03 4.25 15.19; Ge8 3.99 5.49 14.90; Sn10 2.02 9.56 15.83; Ge20 3.97 7.15 13.16; Ge22 1.98 8.56 13.33"}, "run_times": ["relaxations with the learned potential PET-MAD and D3(BJ) (84 atoms): 20 s on 8 vCPUs (AMD EPYC).", "search for the step's paths with the learned potential PET-MAD and D3(BJ) (84 atoms): 831 s on 16 vCPUs (AMD EPYC).", "r²SCAN+rVV10 relaxation in our DFT code, with the learned potential PET-MAD choosing the steps, 6 runs (82 to 84 atoms): 78 to 251 s each on 16 vCPUs (AMD EPYC, Intel Xeon).", "r²SCAN+rVV10 single point in our DFT code, with a search for lower electronic states, 8 runs (82 to 84 atoms): 138 to 917 s each on 16 vCPUs (AMD EPYC, Intel Xeon).", "r²SCAN+rVV10 search for saddles and their ends in our DFT code, with the learned potential PET-MAD choosing the steps (84 atoms): 5,442 s on 16 vCPUs (AMD EPYC).", "r²SCAN+rVV10 relaxation of a molecule in our DFT code, with the learned potential PET-MAD choosing the steps (2 atoms): 13 s on 8 vCPUs (AMD EPYC).", "r²SCAN+rVV10 single point of a molecule in our DFT code, with a search for lower electronic states (2 atoms): 12 s on 8 vCPUs (AMD EPYC).", "rev-vdW-DF2 single point of a molecule in our DFT code, with a search for lower electronic states (2 atoms): 27 s on 8 vCPUs (Intel Xeon).", "RPBE single point of a molecule in our DFT code, with a search for lower electronic states (2 atoms): 17 s on 8 vCPUs (Intel Xeon).", "HSE06-D3(BJ) single point of a molecule in our DFT code, with a search for lower electronic states (2 atoms): 33 s on 8 vCPUs (Intel Xeon).", "rev-vdW-DF2 single point in our DFT code, with a search for lower electronic states, 2 runs (82 to 84 atoms): 85 to 130 s each on 16 vCPUs (AMD EPYC, Intel Xeon).", "RPBE single point in our DFT code, with a search for lower electronic states, 2 runs (82 to 84 atoms): 65 to 105 s each on 16 vCPUs (AMD EPYC).", "HSE06-D3(BJ) single point in our DFT code, with a search for lower electronic states, 2 runs (82 to 84 atoms): 22 to 24 s each on one H100.", "r²SCAN+rVV10 force constants by finite differences in our DFT code, 2 runs (82 to 84 atoms): 706 to 1,151 s each on 16 vCPUs (AMD EPYC).", "r²SCAN+rVV10 force constants by finite differences in our DFT code (2 atoms): 58 s on 8 vCPUs (Intel Xeon).", "single points of a molecule or a capped cluster in HSE06-D3(BJ), ωB97M-V, r²SCAN+rVV10, in a triple-zeta basis, in our DFT code, 3 runs (2 to 26 atoms): 4 to 41 s each on 8 vCPUs (AMD EPYC)."]}